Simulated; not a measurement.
{"formula": "Sb2AsS2", "space_group": "C2/m", "property": "phonon spectrum", "method": {"name": "harmonic phonons by finite displacements in r²SCAN+rVV10", "program": "Our DFT code for the forces and phonopy 4.13 for the interpolation, with our own scripts for the force constants and sums", "known_error": "In our tests of r²SCAN, 11 of 136 crystals with a measured structure had an imaginary mode, and in 7 crystals whose lowest mode was at 20i to 73i cm⁻¹, VASP's lay within 9 cm⁻¹ of it."}, "notes": ["The force constants are from frozen waves at 6 distinct wavevectors, on a superlattice that is at least 7 Å across.", "The LO–TO splitting is from Born charges and ε∞ found by perturbation theory in our DFT code with r²SCAN.", "The optical frequencies at Γ are without the shift of the longitudinal modes.", "The zone's boundary is listed only where a wave doubles the cell.", "The dispersion's lines are in the reciprocal axes of the conventional cell, and run from Γ up to the wave that doubles the primitive cell. A point with * is interpolated, which is least sure for the lowest branches, and can make a real mode imaginary. At ζ = 0 the longitudinal modes have their shift for that direction. On a superlattice under 10 Å across, a low mode with * can be off by half or more, as one was in our test of HfVGe.", "A negative frequency is an imaginary one.", "Wavevectors q are in the reciprocal axes of the conventional cell.", "The values leave out spin–orbit coupling."], "caution": "Some of these results are doubtful; see the notes after them.", "structure": {"cell": {"a": 10.886, "b": 3.95, "c": 12.747, "beta": 116.44}, "sites": [["Sb", "4i", 0.0499, 0, 0.3301], ["Sb", "4i", 0.1909, 0, 0.1011], ["As", "4i", 0.3949, 0, 0.5117], ["S", "4i", 0.2037, 0, 0.7369], ["S", "4i", 0.3996, 0, 0.0747]], "relaxed_in": "r²SCAN+rVV10", "starting_structure": "a measured one from the Crystallography Open Database"}, "values": {"has_imaginary_modes": true, "most_imaginary_frequency_cm-1": -20, "most_imaginary_at": "q = (1/2, 1/2, 1/2)", "highest_frequency_cm-1": 354, "optical_frequencies_at_gamma_cm-1": [26, 29, 50, 51, 64, 85, 95, 97, 101, 109, 124, 178, 187, 189, 196, 200, 202, 208, 210, 213, 222, 232, 261, 285, 305, 325, 328], "highest_longitudinal_frequency_at_gamma_cm-1": 343, "frequencies_at_zone_boundary_cm-1": {"q = (1/2, 1/2, 1/2)": [-20, 35, 64, 66, 67, 78, 86, 86, 92, 97, 103, 119, 122, 153, 154, 186, 189, 189, 191, 194, 202, 204, 211, 214, 216, 253, 288, 288, 327, 331], "q = (1/2, 1/2, 0)": [-8, 32, 63, 66, 69, 76, 85, 89, 94, 94, 104, 118, 124, 150, 159, 187, 188, 189, 191, 192, 202, 203, 212, 214, 216, 253, 288, 288, 327, 331], "q = (1, 0, 1/2)": [18, 28, 28, 39, 44, 52, 63, 63, 84, 97, 112, 112, 112, 132, 178, 187, 188, 198, 203, 205, 208, 213, 214, 222, 231, 259, 292, 303, 331, 354], "q = (1, 0, 0)": [20, 27, 41, 44, 46, 51, 52, 61, 96, 99, 103, 112, 117, 131, 175, 185, 188, 198, 205, 206, 209, 213, 218, 224, 229, 257, 289, 305, 331, 354], "q = (0, 0, 1/2)": [20, 23, 26, 28, 38, 42, 44, 60, 88, 98, 100, 104, 115, 125, 175, 186, 187, 196, 204, 206, 210, 212, 220, 233, 240, 260, 304, 306, 325, 328]}, "dispersion_cm-1": {"(ζ, 0, 0)": {"ζ = 0": [0, 0, 0, 26, 29, 50, 52, 64, 88, 95, 101, 102, 109, 124, 178, 187, 189, 196, 202, 207, 208, 210, 213, 224, 232, 261, 294, 305, 328, 341], "ζ = 1/2*": [17, 22, 24, 40, 42, 46, 55, 63, 90, 94, 103, 110, 113, 128, 177, 187, 188, 197, 204, 208, 209, 212, 214, 220, 233, 259, 293, 303, 328, 347], "ζ = 1": [20, 27, 41, 44, 46, 51, 52, 61, 96, 99, 103, 112, 117, 131, 175, 185, 188, 198, 205, 206, 209, 213, 218, 224, 229, 257, 289, 305, 331, 354]}, "(0, ζ, 0)": {"ζ = 0": [0, 0, 0, 29, 49, 50, 51, 64, 85, 95, 97, 101, 124, 178, 182, 189, 196, 196, 200, 208, 210, 213, 218, 222, 232, 261, 285, 305, 325, 328], "ζ = 1/2*": [-15, 35, 63, 67, 70, 75, 83, 88, 91, 98, 102, 121, 121, 152, 158, 187, 188, 190, 192, 193, 202, 205, 211, 214, 215, 253, 288, 288, 326, 331], "ζ = 1": [20, 27, 41, 44, 46, 51, 52, 61, 96, 99, 103, 112, 117, 131, 175, 185, 188, 198, 205, 206, 209, 213, 218, 224, 229, 257, 289, 305, 331, 354]}, "(0, 0, ζ)": {"ζ = 0": [0, 0, 0, 26, 29, 50, 51, 64, 90, 95, 101, 104, 109, 124, 178, 187, 189, 196, 202, 208, 210, 212, 221, 232, 240, 261, 305, 305, 325, 328], "ζ = 1/4*": [11, 16, 23, 28, 31, 39, 53, 62, 88, 98, 100, 104, 112, 125, 176, 187, 188, 196, 203, 207, 210, 212, 221, 233, 240, 260, 304, 306, 325, 328], "ζ = 1/2": [20, 23, 26, 28, 38, 42, 44, 60, 88, 98, 100, 104, 115, 125, 175, 186, 187, 196, 204, 206, 210, 212, 220, 233, 240, 260, 304, 306, 325, 328]}}, "density_of_states": {"bin_width_cm-1": 20, "percent_of_modes": [1, 6, 7, 8, 12, 7, 3, 3, 3, 15, 15, 3, 3, 0, 6, 1, 6, 1], "percent_imaginary": 0.4}, "mean_frequency_cm-1": null, "zero_point_energy_meV_per_atom": null, "vibrational_entropy_J_per_K_mol_atoms": null, "isochoric_heat_capacity_J_per_K_mol_atoms": null}, "ground_state": {"method": "r²SCAN+rVV10", "program": "our DFT code", "energy_above_hull_meV_per_atom": 0, "magnetic_order": "none"}, "notes_on_the_results": {"notes": ["There are imaginary modes at 2 of the 6 wavevectors that were calculated. The lowest calculated mode is 20i cm⁻¹ at q = (1/2, 1/2, 1/2). It has 92% of its kinetic energy on Sb. Sb moves furthest. So the crystal would probably distort at 0 K, unless zero-point motion prevents it. Heat can make such a structure stable, which harmonic phonons can't show.", "The sums over the modes don't count as values, since they need every mode to be real. With every imaginary mode, which is 0.4% of all, taken as a real one of the same size, the sums over the zone give a mean frequency of 161 cm⁻¹, a zero-point energy of 29.9 meV per atom, and at 298 K an entropy of 37.1 and a heat capacity of 23.4 J/(K·mol of atoms). The lowest gap in the spectrum runs from 240 to 253 cm⁻¹.", "The remaining notes are on the crystal's structure and ground state.", "In r²SCAN+rVV10, a gap as narrow as this crystal's is often half the real one, or less."]}, "run_times": {"this_property": ["Our DFT code, r²SCAN+rVV10 single point, 83 runs: from 34 s (10 atoms, 256 k-points) to 3.2 min (20 atoms, 128 k-points) on 16 vCPUs, summing to 2.5 h.", "Our DFT code, r²SCAN DFPT permittivity and Born charges with their ground state (10 atoms, 180 k-points, 288-point k-mesh for the field's response in a reduced basis): 6.2 min on 16 vCPUs (Intel Xeon).", "phonopy, phonon spectrum and thermal properties from given force constants (10 atoms): 3 s on 4 vCPUs (AMD EPYC).", "phonopy, phonon density of states from given force constants (10 atoms): 2 s on 4 vCPUs (AMD EPYC).", "phonopy, phonon dispersion from given force constants (10 atoms): 1 s on 4 vCPUs (AMD EPYC).", "Together these used 41 vCPU-hours."]}}